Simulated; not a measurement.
{"property": "migration barrier of a dopant or an impurity", "host": "GaSb", "host_structure": "zinc-blende", "guest": "Ca", "defect": "interstitial Ca", "charge": 2, "unpaired_electrons": 0, "choice_of_charge": "Only this charge was tried. It needn't be the stable one at a given Fermi level.", "definition": "The highest point of the lowest path that was found on which the guest can travel without end in at least one direction, counted from the defect's lowest form (a form is a relaxed local minimum), at a fixed charge and spin. As for diffusion in equilibrium, the path needn't pass through that form, though a guest that starts there has to get out of it first. The guest may take a host atom's site while that atom stays beside it (within 3.3 Å for the lowest form, unless the path has a lower one, and about 4.7 Å on the way, or 0.3 Å more in the larger cell). It leaves out the energy to form the defect, and any trapping at others.", "method": "Plane-wave PAW DFT in our DFT code, on the host's r²SCAN lattice, with the supercell fixed and all atoms free. Forms were relaxed from many starts and joined by climbing-image elastic bands, in r²SCAN at 420 eV, in 64 sites with 2×2×2 k-points. The search then went on from its low forms and hops in 128 sites with one mean-value k-point. In all it took 43 relaxations and 10 bands in r²SCAN. r²SCAN's barrier is from single points on the deciding structures, at 520 eV with 2×2×2 k-points. HSE06's adds to each of those the change from r²SCAN to HSE06 in the 64-site cell, where both relaxed the forms and the bands. HSE06 had no search of its own. The barrier has no spin polarisation. Single points at 420 eV, with the searches' k-points, then tested the lowest form and the highest saddle against r²SCAN's triplet and, if that lay under 2.5 eV above, against a start with opposite spins. Warnings about magnetism can come from those. A charged cell has a uniform background, and no correction, which would nearly cancel in a barrier. There is no zero-point, thermal, spin–orbit or added dispersion term.", "known_errors": "Against measured barriers of interstitials, r²SCAN missed 13 in covalent semiconductors, mostly silicon, by 0.11 eV on average (at worst 0.75 too low); 5 of H, Li and He in TiO₂, SnO₂ and In₂O₃ by 0.42 eV on average (at worst 1.15 too low); and 10 loosely measured ones, most in nitrides, by 0.43 eV on average (at worst 1.15 too low). HSE06 did about as well. None was of a halogen or in HfO₂, ZrO₂ or Al₂O₃, and a measured barrier can include trapping or be along a harder direction. The search can miss a lower form or path. A second one, with other random starts and twice the effort, moved 3 of 97 barriers by over 0.1 eV. VASP, on the same structures, came within 0.02 eV of 18 r²SCAN barriers of closed-shell defects in hosts with a gap, on average, and 0.11 at worst.", "migration_barrier_eV": {"r2SCAN": 1.49, "HSE06": 1.5}, "r2SCAN_barrier_is_for_travel": "in all three dimensions", "directions": {"about": "These are r²SCAN's as relaxed, and those by extent count from form A. Directions and planes are in the conventional cell, and stand for their equivalents, which together may span more dimensions than one path does. All but the lowest had a lighter search, and so are upper bounds.", "r2SCAN_barriers_by_extent_of_travel_eV": {"in all three dimensions": 1.46}}, "path": {"about": "Structures and energies here are r²SCAN's as relaxed, before the final single points, and energies count from form A. A letter stands for all of a form's copies by symmetry, and a hop may be taken either way. Up to five of the lowest forms are listed, with those on the path. Other atoms than those named may lie well off their sites.", "forms": {"A": {"r2SCAN_energy_eV": 0.0, "is": "Ca between the sites. Nearest to the guest are 4 Ga at 2.86 to 2.87 Å and 6 Sb at 3.14 Å."}, "B": {"r2SCAN_energy_eV": 0.48, "is": "Ca between the sites. Nearest to the guest are 4 Sb at 2.86 to 2.87 Å and 6 Ga at 3.15 to 3.17 Å."}}, "hops": [{"hop": 1, "between": ["A", "B"], "largest_moves": "Ca by 2.6 Å", "r2SCAN_energies_along_it_eV": [0.0, 0.19, 0.93, 1.46, 1.14, 0.59, 0.49], "is_the_highest": true}], "a_sequence_of_hops_that_repeats": [1, 1], "at_the_highest_saddle": "Nearest to the guest are 3 Sb at 2.82 to 2.83 Å and 3 Ga at 2.83 to 2.85 Å."}, "r2SCAN_as_relaxed_by_sites_in_the_supercell_eV": {"64": 1.51, "128": 1.46, "64, for the larger cell's form and saddle": 1.51}, "structures": {"about": "The cells are the host's r²SCAN ones. The atoms are those within 4.5 Å of the guest, in Å from it, as r²SCAN relaxed them. The saddle needn't lie beside the lowest form.", "space_group": "F-43m (216)", "conventional_cell_ang": [[6.132, 0.0, 0.0], [0.0, 6.132, 0.0], [0.0, 0.0, 6.132]], "supercell_ang": [[0.0, 12.265, 12.265], [12.265, 0.0, 12.265], [12.265, 12.265, 0.0]], "lowest_form": ["Ca 0.00 0.00 0.00", "Ga -1.65 1.65 1.65", "Ga -1.66 -1.65 -1.65", "Ga 1.66 1.66 -1.66", "Ga 1.66 -1.66 1.66", "Sb 3.14 0.00 0.00", "Sb 0.00 0.00 -3.14", "Sb 0.00 3.14 0.00", "Sb -0.01 -3.14 0.01", "Sb 0.00 0.00 3.14", "Sb -3.14 0.00 0.00"], "highest_saddle": ["Ca 0.00 0.00 0.00", "Sb 0.96 0.95 2.48", "Sb 0.96 -2.48 -0.95", "Sb -2.48 0.96 -0.96", "Ga -0.82 2.59 0.81", "Ga -0.82 -0.81 -2.59", "Ga 2.60 -0.82 0.82", "Sb -2.17 -2.17 2.17", "Ga -0.68 -3.82 0.68", "Ga -0.68 -0.68 3.82", "Ga -3.82 -0.68 0.68", "Ga 2.33 2.33 -2.33", "Sb 0.81 0.82 -3.91", "Sb 0.81 3.91 -0.82", "Sb 3.91 0.82 -0.82"]}, "warnings_in_any_run_including_those_set_aside": {"cutoff_below_recommended": "The cutoff of 420 eV is below the recommended 500 eV.", "neb_end_point": "The last end point has a residual force of 0.0657 eV/Å, so the barrier from this end point is underestimated.", "lost_moment": "An atom or the cell lost its initial magnetic moment."}, "run_times": ["a first look at one charge, with several r²SCAN relaxations side by side, in our DFT code (65 atoms): 962 s on 16 vCPUs (AMD EPYC).", "a stretch of the search, which is many r²SCAN relaxations and elastic bands, in our DFT code, 2 runs (65 to 129 atoms): 1,292 to 6,042 s each on 16 vCPUs (AMD EPYC).", "r²SCAN single point, in our DFT code, 2 runs (65 atoms): 83 to 102 s each on 16 vCPUs (AMD EPYC).", "r²SCAN single point, at the higher cutoff and on the finer mesh, in our DFT code, 2 runs (129 atoms): 245 to 312 s each on 16 vCPUs (AMD EPYC).", "relaxations in r²SCAN and then in HSE06, in our DFT code (65 atoms): 382 s on 16 vCPUs (AMD EPYC).", "elastic bands in r²SCAN and then in HSE06, with their ends' relaxations, in our DFT code (65 atoms): 651 s on 32 vCPUs (AMD EPYC).", "HSE06 single point, in our DFT code (65 atoms): 343 s on 16 vCPUs (AMD EPYC).", "r²SCAN single points that test a closed shell against spin-polarised states, in our DFT code (129 atoms): 545 s on 16 vCPUs (AMD EPYC).", "r²SCAN and HSE06 single points that test a closed shell against spin-polarised states, in our DFT code, 2 runs (65 atoms): 2,327 to 2,413 s each on 16 vCPUs (AMD EPYC)."]}